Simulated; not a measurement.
{"formula": "TiNbTe4", "space_group": "P2/m", "property": "optical response and colour of a metal", "method": {"name": "r²SCAN+rVV10", "program": "dft", "known_error": "In our tests on 21 metals, its reflectance near 633 nm missed the measured one by 4 percentage points in the median, but by 19 to 28 in copper, TiN and AuAl₂, and in an earlier test by 38 in VN."}, "notes": ["The spectrum is that of independent particles, without local fields or spin–orbit coupling. The free electrons' damping isn't calculated, but taken as 0.1 eV. The transitions between bands are smeared by 0.1 eV, and their lifetimes, which would smooth peaks and dips, are left out.", "A reflectance is a flat surface's at normal incidence, and the colour is that of its mirror reflection in daylight. They and ε are means over polarisations. The film is free-standing and has that mean ε, and the sunlight is AM1.5G. The sphere is far smaller than the wavelength, and a value for a range is a mean over photon energy. The dip is the lowest clear local minimum from 390 to 750 nm, and its place is only rough.", "Local fields would change ε most for light polarised perpendicular to its layers.", "The lowest plasmon is taken as the first energy at which ε₁ rises through zero with an ε₂ under 2, or under 5 if that zero is sharp. The strongest peak of energy loss can lie far higher. Over 8 eV ε₁ often grazes zero, so the plasmon can be many eV wide, and another zero could have counted. Its energy hasn't been tested against measurement."], "caution": "The crystal's structure or ground state is in some doubt; see the notes after the results.", "values": {"unscreened_plasma_energy_of_free_electrons_eV": 3.22, "least_unscreened_plasma_energy_over_polarisations_eV": 1.05, "polarisation_of_plasmon_and_onset": "in the direction in which the crystal conducts best", "lowest_plasmon_eV": 17.73, "interband_onset_eV": null, "reflectance_percent": {"450 nm": 33, "550 nm": 34, "633 nm": 31, "650 nm": 32}, "permittivity_at_633_nm": {"ε1": 5.1, "ε2": 5.8}, "dip_in_reflectance": {"wavelength_nm": 620, "reflectance_percent": 30}, "interband_ε2": {"0.5 eV": 33, "0.75 eV": 23, "1 eV": 12, "1.25 eV": 11, "1.5 eV": 9.5, "2 eV": 5.8, "3 eV": 8.1, "5 eV": 7.7}, "colour_CIELAB": {"L*": 64, "a*": -4, "b*": 0, "C*": 4}, "sunlight_absorbed_by_an_opaque_piece_percent": 58, "daylight_through_a_10_nm_film_percent": 48, "width_of_hyperbolic_range_eV": 0.14, "absorption_of_a_small_sphere_in_water_um2_per_um3": {"400 to 700 nm": 14, "700 to 1350 nm": 8.3}, "mean_interband_ε2_from_800_to_2500_nm": 17}, "structure": {"cell": {"a": 6.447, "b": 3.721, "c": 7.304, "beta": 107.11}, "sites": [["Ti", "1a", 0, 0, 0], ["Nb", "1e", 0.5, 0.5, 0], ["Te", "2m", 0.2442, 0, 0.7453], ["Te", "2n", 0.2468, 0.5, 0.252]], "relaxed_in": "r²SCAN+rVV10", "starting_structure": "a calculated one from the Alexandria database"}, "ground_state": {"method": "r²SCAN+rVV10", "program": "dft", "energy_above_hull_meV_per_atom": 35, "magnetic_order": "none"}, "notes_on_the_results": {"notes": ["The free electrons' plasma energy is 3.22 eV (4.1 along a, 3.6 along b and 1.1 perpendicular to the ab plane). The plasmon is given for light polarised in the direction in which the crystal conducts best. That polarisation's ε₁ first rises through zero at 1.88 eV, but with an ε₂ of 6.8 that is too damped to count as a plasmon. The lowest zero that is sharp, or has little loss, is the plasmon at 17.73 eV.", "Up to 8 eV, the mean ε₂ of the transitions between bands has local peaks of 33 at 0.5 eV and 13 at 3.7 eV. For light polarised in the direction in which the crystal conducts best, the ε₂ of the transitions between bands is already over 1 at 0.3 eV, the lowest energy that is looked at, so no onset is given. A clear window, in which it stays under 1 just above the plasmon, is looked for only where the plasmon lies under 5 eV.", "Between 0.5 and 5 eV, a small sphere of it in water absorbs with its most prominent peak at 1.84 eV, where its cross-section for each volume is 16 μm² per μm³ and ε is −0.66 + 7.3i for the polarisation that absorbs most. By 5 eV that cross-section has risen further, to 62. The sphere's plasmon needs ε₁ near −3.5 and a small ε₂.", "From 0.31 eV to 0.45 eV the crystal is hyperbolic: ε₁ is negative for one polarisation and positive for another, and in both larger in size than ε₂. The loss matters least at 0.37 eV, where ε is −87 + 55i along a and 12 + 8.1i perpendicular to the ab plane. Its lower end is set by the positive ε₁, and just beyond it ε is 8.5 + 8.9i perpendicular to the ab plane. Its upper end is set by the negative ε₁, and just beyond it ε is −46 + 46i along a.", "The remaining notes are on the crystal's structure and ground state.", "Another structure of this formula, one built by analogy in space group C2/m, lies 8 meV per atom below the crystal."]}, "run_times": {"this_property": ["r²SCAN+rVV10 single point with independent-particle optics (6 atoms, 360 k-points, 180-point k-mesh for the optics, 103 bands, k·p interpolation between the k-points): 66 s on 4 vCPUs (AMD EPYC)."]}}